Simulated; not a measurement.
{"formula": "GaN", "space_group": "P6_3mc", "property": "point defect", "of": {"defect": "In on Ga's site"}, "method": {"name": "r²SCAN supercell at one k-point, searched from several starting structures in PBEsol, corrected for its size, and set against HSE06's band edges, with the energies of the states that are stable or nearly so from a larger supercell of 140 atoms", "program": "VASP 6.6.1, with our DFT code for the band edges and the permittivity, and pydefect 0.10.1 for the correction", "known_error": "This sort of defect wasn't checked systematically, but donors' levels deeper than 0.1 eV were 0.4 eV from measured ones on average, and anion vacancies' 0.6 eV; formation energies were 0.5 eV off for Schottky and Frenkel pairs, nearly all in halides, and a like calculation of neutral oxygen vacancies was 0.8 eV off; those tests had no larger supercell."}, "notes": ["Charges from +2 to −2 were calculated, in a supercell of 72 atoms whose images lie 9.5 Å apart. There, at one mean-value k-point, away from Γ, VASP relaxed 17 defect structures with PBEsol, and then, with r²SCAN, the best at each charge that the defect held. A relaxation stops, often at its first step in the second functional, once it is predicted to gain under 4 meV more in the first or 8 meV in the second, and that gain is counted. One that runs out of steps may have up to 50 meV left. The size correction (after Kumagai and Oba) uses a static permittivity of 9.6 to 10.6 by axis.", "N₂ is taken as no richer than at 1000 K and 1 bar, and all else is at 0 K.", "An electron that might trap itself beside it wasn't sought. Only the nearest neighbours are listed, so longer bonds may be left out. HSE06 often makes so wide a gap too narrow, by a few tenths of an eV or, in the widest, by over 2 eV, so levels may lie further from one edge or both than is given, and one just inside the true gap may be missed. The edges' error also passes into the formation energies of charged states, and of those with a shallow or localised carrier.", "The remaining notes are on the crystal's structure and ground state.", "The gap in r²SCAN is typically 20 to 30% too narrow, by our tests."], "caution": "Some of these results are doubtful; see the notes after them.", "values": {"host_band_gap_eV": 3.2, "stable_charges": [0], "transition_levels": [], "formation_energy_with_fermi_level_at_valence_band_top_eV": {"0": 1.31}, "formation_energy_with_fermi_level_in_mid_gap_eV": 1.31, "growth_for_these_energies": {"favours_the_defect": "most", "chemical_potentials_from_elements_at_0_K_eV": {"In": 0.0, "Ga": -0.28}, "in_equilibrium_with": ["elemental In", "N₂ gas at 1000 K and 1 bar"]}}, "structure": {"cell": {"a": 3.183, "c": 5.183}, "sites": [["Ga", "2b", "1/3", "2/3", 0], ["N", "2b", "1/3", "2/3", 0.3768]], "relaxed_in": "r²SCAN", "starting_structure": "a calculated one from the Materials Project"}, "ground_state": {"method": "r²SCAN", "program": "our DFT code", "energy_above_hull_meV_per_atom": 0, "magnetic_order": "none"}, "notes_on_the_results": {"notes": ["Aligned by the mean electrostatic potential, HSE06's valence-band top lies 0.56 eV below r²SCAN's, and its conduction-band bottom 0.30 eV above r²SCAN's, whose gap is 2.34 eV with the supercell's settings. Unless it is said below, a deep level stays put while those edges move, so its depth changes by that edge's shift.", "With r²SCAN, VASP also relaxed the states that are stable or nearly so in a larger supercell, of 140 atoms whose images lie 12.2 Å apart, and corrected them likewise. That changed their energies by −0.06 eV at 0. The results include those changes, while the structures and any other state's energy are the first cell's. Counting from the valence-band top, the first cell alone gave no level in the gap.", "The defect is neutral at every Fermi level, with no level in the gap.", "At a charge of 0, it has 4 N at 2.10 Å, where Ga had 4 N at 1.95 Å.", "With the Fermi level at the valence-band top, the formation energy is 4.52 eV at a charge of +2. By these runs that charge is never stable, and in a larger cell the defect may not keep it."]}, "run_times": {"this_property": ["Our DFT code, r²SCAN single point (4 atoms, 245 k-points): 5 s on 4 vCPUs (AMD EPYC).", "Our DFT code, HSE06 single point (4 atoms, 245 k-points): 9 s on 16 vCPUs (AMD EPYC).", "Our DFT code, r²SCAN single point with band energies (4 atoms, 486 k-points, bands at 4 k-points): 3 s on 4 vCPUs (AMD EPYC).", "Our DFT code, r²SCAN DFPT Γ-point phonons, permittivity and Born charges with their ground state (4 atoms, 486 k-points, 486-point k-mesh for the density and further k-points of its own for the field's response): 17 s on 4 vCPUs (AMD EPYC).", "pydefect, finite-size charge corrections, 17 runs: 2 s each on 4 vCPUs (Intel Xeon), summing to 34 s.", "Its runs, timed or not, include those on the perfect crystal, and any on an element, but not those behind its hull of competing phases."]}}